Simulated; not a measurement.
{"formula": "Ba2Pd6AuP", "space_group": "C2/m", "property": "Mössbauer parameters", "of": {"nucleus": "197Au"}, "method": {"name": "r²SCAN", "program": "dft", "known_error": "Those of linear gold(I) were 11 to 38% too small, and those of square-planar gold(III) up to 1.9 mm/s off, most of all where the measured one is near zero."}, "notes": ["Spin–orbit coupling is left out, which can move the gradients at and beside Au. In our tests it moved some heavy elements' by next to nothing, and Bi's in Bi₂Se₃ by over half.", "The line was fitted to shifts from −1.47 to +2.45 mm/s, so one outside that range may be further off."], "structure": {"cell": {"a": 11.579, "b": 5.682, "c": 8.208, "beta": 126.57}, "sites": [["Ba", "4i", 0.2745, 0, 0.8214], ["Pd", "4i", 0.254, 0, 0.3789], ["Pd", "8j", 0.0245, 0.2408, 0.3083], ["Au", "2a", 0, 0, 0], ["P", "2d", 0, 0.5, 0.5]], "relaxed_in": "r²SCAN", "starting_structure": "a calculated one from the Alexandria database"}, "values": {"sites": {"Au": {"isomer_shift_mm_per_s": null, "quadrupole_splitting_mm_per_s": -5.13, "Vzz_1e21_V_per_m2": -48.0, "asymmetry": 0.22, "Vzz_axis": "at 37° to its shortest bond (to Pd)"}}}, "ground_state": {"method": "r²SCAN", "program": "dft", "energy_above_hull_meV_per_atom": 27, "magnetic_order": "none"}, "notes_on_the_results": {"notes": ["The parameters are for atoms at rest. Velocities are for the γ ray of 77.3 keV. The splitting has the sign of eQVzz, for the ground level's tabulated quadrupole moment Q of +547 mb (Stone, IAEA, INDC(NDS)-0833, 2021).", "At Au the isomer shift comes out as +4.25 mm/s.", "By Löwdin's projections in the DFT code, Au's d orbitals hold 9.67 electrons, and dxy + dx²−y² − (dxz + dyz)/2 − dz² is +0.07, with z along the axis of Vzz. These counts move charge from anions to cations, so they compare only between sites with like neighbours, and to about 0.03 electron. A positive imbalance makes Vzz more positive, but uneven p orbitals, which aren't counted, often outweigh it.", "The isomer shift is against a source in Pt, from the density at the nucleus by a straight line that is fitted to the measured shifts of 12 sites. It misses those by nearly a fifth of their range, so the shift isn't given as a value."]}, "run_times": {"this_property": ["r²SCAN single point with electric field gradients (10 atoms, 1,920 k-points): 1.9 min on 16 vCPUs (Intel Xeon).", "r²SCAN single point with electric field gradients on a coarser k-mesh as a check (10 atoms, 864 k-points): 3.2 min on 4 vCPUs (Intel Xeon).", "r²SCAN single point (10 atoms, 420 k-points): 14 s on 16 vCPUs (AMD EPYC).", "Together these used 47 vCPU-minutes."]}}